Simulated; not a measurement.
{"formula": "KPt2Pb2", "space_group": "C2/m", "property": "plasma frequency and Fermi velocity", "method": {"name": "r²SCAN", "program": "The DFT code and BoltzTraP2 26.3.1", "known_error": "In our tests on 28 metals, its plasma frequencies missed the measured ones by 13% in the median and were mostly too high, most of all in the magnets Fe and FeSn, at 1.7 and 2.6 times the measured."}, "notes": ["BoltzTraP2 interpolated the bands from 1146 irreducible k-points. The sums over the Fermi surface are at 300 K, without spin–orbit coupling. The plasma frequency is Drude's, unscreened. All electrons are taken to have one mean free path λ, which isn't calculated. Correlations that make electrons heavier are left out."], "structure": {"cell": {"a": 11.938, "b": 4.535, "c": 5.213, "beta": 107.08}, "sites": [["K", "2a", 0, 0, 0], ["Pt", "4i", 0.2505, 0, 0.848], ["Pb", "4i", 0.3507, 0, 0.4221]], "relaxed_in": "r²SCAN", "starting_structure": "a calculated one from the Open Quantum Materials Database"}, "values": {"plasma_frequency_eV": 3.75, "rms_fermi_velocity_1e5_m_per_s": 5.2, "resistivity_times_mean_free_path_1e-16_ohm_m2": 20.5, "lowest_plasma_frequency_eV": 2.99, "highest_plasma_frequency_eV": 4.68, "resistivity_times_mean_free_path_along_best_axis_1e-16_ohm_m2": 13.7, "resistivity_times_mean_free_path_along_worst_axis_1e-16_ohm_m2": 29.7}, "ground_state": {"method": "r²SCAN", "program": "dft", "energy_above_hull_meV_per_atom": 15, "magnetic_order": "none"}, "notes_on_the_results": {"notes": ["The plasma frequency is 4.68 eV along b, 3.37 normal to the ab plane and 2.99 along a, with a root mean square of 3.75. On their own k-mesh, these sums have 0.54 states per eV and atom at the Fermi level.", "The resistivity times λ is 13.7 × 10⁻¹⁶ Ω m² along b, 25.3 at 14° from the normal to the ab plane and 29.7 at 14° from a, with a harmonic mean of 20.5."]}, "run_times": {"this_property": ["r²SCAN single point with band energies (5 atoms, 360 k-points, bands at 152 k-points): 9 s on 4 vCPUs (AMD EPYC).", "r²SCAN single point with band energies, 4 runs (5 atoms, 360 k-points): from 5 s to 7 s (both of those: bands at 320 k-points) on 16 vCPUs (AMD EPYC), summing to 24 s.", "BoltzTraP2, band interpolation and Boltzmann transport, 3 runs (5 atoms, 4 bands): from 6 s (429 irreducible k-points) to 10 s (1,146 irreducible k-points) on 4 vCPUs (AMD EPYC), summing to 23 s.", "Together these used 8.5 vCPU-minutes."]}}